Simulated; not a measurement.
{"material": "NiSb on diamond(111)", "family": "contacts to diamond", "design": {"semiconductor": "diamond", "face": "(111)", "contact": "NiSb", "termination": null}, "name": "NiSb on diamond(111)", "semiconductor": "diamond", "semiconductor_face": "(111)", "contact": "NiSb", "contact_structure": "NiAs type", "contact_space_group": "P6_3/mmc", "spin": "none, so any magnetic order is left out", "terminating_element": null, "segregated_element": null, "method": "Periodic cells of alternating semiconductor and contact, each with two interfaces and its own orientation of the contact, which takes the strain. The learned potential PET-MAD chose each cell's endings and arrangement. Our DFT code then relaxed all but the semiconductor's middle in r²SCAN (PAW, 480 eV). A barrier joins r²SCAN's Fermi level to the bulk's HSE06 band edges through the electrostatic potential in that middle, with spin–orbit coupling in the valence edge. It and the interface energy are means of the cell's two interfaces. The interface energy is against the bulk semiconductor and the strained contact, whose strain energy is the learned potential's, at the chemical potentials given, which are in the middle of any range that is left free, and against the pure element for any added atoms. That with no reservoir has each cell at the potentials that favour it least, of those that the two crystals allow. A relaxation has settled once its forces are under 0.12 eV/Å and the next step promises under 0.03 eV, or once they are under 0.35 eV/Å and two steps have gained under 0.03 eV.", "check_against_measurements": {"summary": "This method failed its comparison with measurements on such contacts. Against published hole barriers of 38 contacts on bare or terminated diamond, it was 0.62 eV off (root mean square), and 0.31 eV too high on average. The difference between two contacts or terminations was 0.66 eV off, which ties with the 0.67 eV of predicting none. Compounds and interface energies are unchecked. That comparison came before terminated faces were made to keep their order, and a rerun of most of those cases was no better. The calculated gap is 5.30 eV, against a measured 5.47 (as quoted by Baumann and Nemanich, Journal of Applied Physics 83, 2072, 1998). So these values are this method's, and aren't known to be a real contact's.", "properties": {}}, "notes": ["every interface is clean and at 0 K; the search lets the outer 3 to 4 Å of each crystal mix, which for a reactive metal can take up most or all of the contact, as that may be only 11 Å thick", "the search is short and can miss the lowest arrangement, and the barriers have no image lowering or band bending", "the k-mesh is shifted to leave out the zone's centre, so states at a band's very edge aren't sampled; a negative barrier means that the Fermi level lies in the band, and its size is rough", "VASP supplied the band edges' small steps from the k-mesh to the true extrema, and the spin–orbit shift"], "electron_barrier_eV": 4.09, "hole_barrier_eV": 1.21, "hse06_band_gap_eV": 5.3, "interface_energy_J_per_m2": 3.86, "interface_energy_with_no_reservoir_J_per_m2": 3.9, "values_are": "means over the cells", "cells_without_a_result": 0, "barrier_standard_error_eV": 0.1, "barrier_standard_error_is": "from the 0.14 eV by which such a contact's cells usually scatter", "chemical_potentials_against_the_elements_eV": {"C": 0.0, "Ni": -0.25, "Sb": -0.25}, "cells": [{"contact_face": "(0001)", "contact_strains_percent": [-2.2, -2.2], "area_angstrom2": 38.4, "formula": "C140Ni18Sb18", "electron_barrier_eV": 4.0, "hole_barrier_eV": 1.3, "interface_energy_J_per_m2": 3.91, "rough_electron_barriers_at_the_semiconductors_upper_and_lower_faces_from_the_field_in_its_middle_eV": [3.82, 4.18], "k_mesh": [6, 6, 1], "largest_force_eV_per_angstrom": 0.325, "relaxation_settled": true, "thickest_mixed_layer_angstrom": 0.0, "contact_atoms": 36, "contact_atoms_over_3.6_angstrom_from_the_semiconductors": 27, "structure_from_the_learned_potential": {"lattice_angstrom": [[-1.259, 6.541, 0.0], [-5.035, -4.361, 0.0], [2.513, 1.436, 37.091]], "species": ["Ni", "Ni", "Ni", "Sb", "Sb", "Sb", "Ni", "Ni", "C", "C", "C", "C", "C", "C", "C", "C", "C", "C", "C", "C", "C", "C", "C", "C", "C", "C", "C", "C", "C", "C", "C", "C", "C", "C", "C", "C", "C", "C", "C", "C", "C", "C", "C", "C", "C", "C", "C", "C", "C", "C", "C", "C", "C", "C", "C", "C", "C", "C", "C", "C", "C", "C", "C", "C", "C", "C", "C", "C", "C", "C", "C", "C", "C", "C", "C", "C", "C", "C", "C", "C", "C", "C", "C", "C", "C", "C", "C", "C", "C", "C", "C", "C", "C", "C", "C", "C", "C", "C", "C", "C", "C", "C", "C", "C", "C", "C", "C", "C", "C", "C", "C", "C", "C", "C", "C", "C", "C", "C", "C", "C", "C", "C", "C", "C", "C", "C", "C", "C", "C", "C", "C", "C", "C", "C", "C", "C", "C", "C", "C", "C", "C", "C", "C", "C", "C", "C", "C", "C", "Ni", "Sb", "Sb", "Sb", "Ni", "Ni", "Ni", "Sb", "Sb", "Sb", "Ni", "Ni", "Ni", "Sb", "Sb", "Sb", "Ni", "Ni", "Ni", "Sb", "Sb", "Sb", "Ni", "Ni", "Ni", "Sb", "Sb", "Sb"], "cartesian_positions_angstrom": [[-1.259, 0.744, -12.619], [-3.773, 3.65, -12.42], [-5.039, 0.009, -12.334], [-4.653, -1.954, -10.815], [-1.888, 5.012, -10.808], [-3.537, 1.317, -10.812], [-1.263, 0.731, -10.383], [-3.78, 3.638, -9.957], [-5.034, -1.468, -8.498], [-3.77, 0.736, -8.5], [-1.265, 5.085, -8.498], [-1.258, 0.722, -8.476], [-5.008, 2.929, -8.425], [-2.516, -1.486, -8.426], [-2.553, 2.918, -8.422], [-1.263, 3.63, -8.051], [-3.78, -0.729, -8.057], [-5.033, 1.455, -8.054], [-5.031, -2.907, -8.0], [-2.521, 1.453, -8.002], [-1.255, -0.739, -8.005], [-3.778, 3.637, -7.898], [-1.256, 3.631, -6.427], [-3.781, -0.723, -6.433], [-5.033, -2.904, -6.423], [-5.038, 1.452, -6.433], [-1.257, -0.732, -6.428], [-2.521, 1.456, -6.423], [-3.777, 3.633, -6.366], [-5.037, 0.002, -5.926], [-2.52, -0.002, -5.924], [0.002, -0.001, -5.921], [-1.258, 2.179, -5.918], [-3.78, 2.174, -5.905], [-3.781, -2.176, -5.902], [-2.513, 4.361, -5.899], [-5.033, 0.001, -4.37], [-2.52, -0.001, -4.371], [-1.259, 2.18, -4.368], [-5.034, -4.362, -4.37], [-3.78, 2.175, -4.366], [-3.781, -2.177, -4.362], [-2.512, 4.364, -4.358], [-5.035, -1.452, -3.849], [-1.256, 5.087, -3.849], [-3.777, 0.73, -3.848], [-5.036, 2.906, -3.852], [-1.259, 0.725, -3.853], [-2.52, 2.906, -3.853], [-2.52, -1.454, -3.85], [-5.036, -1.454, -2.313], [-1.259, 5.088, -2.313], [-3.777, 0.727, -2.313], [-5.036, 2.907, -2.313], [-1.259, 0.727, -2.313], [-2.518, 2.907, -2.313], [-2.518, -1.454, -2.313], [-3.777, -0.727, -1.799], [-5.036, 1.454, -1.799], [-2.518, 1.454, -1.799], [-3.777, 3.634, -1.799], [-5.036, -2.907, -1.799], [-1.259, 3.634, -1.799], [-1.259, -0.727, -1.799], [-3.777, -0.727, -0.257], [-5.036, 1.454, -0.257], [-2.518, 1.454, -0.257], [-3.777, 3.634, -0.257], [-5.036, -2.907, -0.257], [-1.259, 3.634, -0.257], [-1.259, -0.727, -0.257], [-2.518, 0.0, 0.257], [-3.777, 2.18, 0.257], [-1.259, 2.18, 0.257], [-2.518, 4.361, 0.257], [-3.777, -2.18, 0.257], [-5.036, 0.0, 0.257], [-1.259, 6.541, 0.257], [-2.518, 0.0, 1.799], [-3.777, 2.18, 1.799], [-1.259, 2.18, 1.799], [-2.518, 4.361, 1.799], [-3.777, -2.18, 1.799], [-5.036, 0.0, 1.799], [-1.259, 6.541, 1.799], [-1.259, 0.727, 2.313], [-2.518, 2.907, 2.313], [-5.036, -1.454, 2.313], [-1.259, 5.088, 2.313], [-2.518, -1.454, 2.313], [-3.777, 0.727, 2.313], [-5.036, 2.907, 2.313], [-1.262, 0.727, 3.851], [-2.521, 2.909, 3.852], [-5.041, -1.455, 3.848], [-1.26, 5.083, 3.852], [-2.518, -1.453, 3.849], [-3.782, 0.727, 3.85], [-5.037, 2.907, 3.851], [-5.038, 1.453, 4.36], [-3.778, -0.73, 4.354], [-3.782, 3.636, 4.36], [-5.037, -2.906, 4.36], [-1.261, 3.63, 4.364], [-1.258, -0.727, 4.36], [-2.522, 1.454, 4.36], [-5.033, 1.456, 5.899], [-5.036, -2.905, 5.899], [-3.776, -0.732, 5.895], [-1.265, 3.632, 5.904], [-3.782, 3.632, 5.898], [-1.258, -0.729, 5.9], [-2.518, 1.447, 5.903], [-2.53, 4.358, 6.408], [-5.033, -4.354, 6.403], [-3.778, -2.183, 6.417], [-2.516, -0.009, 6.414], [-1.26, 2.178, 6.416], [-5.034, -0.005, 6.402], [-3.775, 2.181, 6.415], [-2.53, 4.36, 7.949], [-5.035, -4.353, 7.943], [-5.032, -0.009, 7.942], [-2.515, -0.01, 7.962], [-1.258, 2.181, 7.964], [-3.783, 2.18, 7.965], [-3.782, -2.186, 7.974], [-1.261, 5.089, 8.398], [-3.777, 0.719, 8.461], [-2.52, 2.907, 8.461], [-1.257, 0.726, 8.459], [-5.039, 2.907, 8.481], [-2.528, -1.459, 8.48], [-5.034, -1.457, 8.479], [-1.263, 5.091, 9.934], [-3.775, 0.734, 10.061], [-2.519, 2.898, 10.061], [-1.274, 0.729, 10.057], [-5.051, 2.902, 10.101], [-2.514, -1.46, 10.101], [-5.042, -1.444, 10.104], [-2.52, 1.452, 10.45], [-1.231, -0.739, 10.47], [-5.069, 1.432, 10.474], [-1.27, 3.674, 10.476], [-5.064, -2.913, 10.561], [-3.77, 3.617, 10.559], [-3.772, -0.708, 10.56], [-1.265, 5.092, 11.993], [-0.376, 0.895, 12.796], [-4.086, -0.127, 12.798], [-3.111, 3.598, 12.799], [-2.524, 1.454, 14.076], [-3.784, -2.181, 14.199], [-1.266, 5.084, 14.349], [-2.114, -0.703, 15.529], [-4.596, 2.176, 15.53], [-0.861, 2.884, 15.532], [-2.523, 1.452, 16.824], [-3.781, -2.182, 16.831], [-1.264, 5.086, 16.842], [-0.426, 0.729, 18.137], [-2.944, 3.63, 18.138], [-4.197, -0.001, 18.137], [-2.522, 1.452, 19.444], [-3.781, -2.182, 19.444], [-1.263, 5.086, 19.436], [-2.096, -0.721, 20.749], [-4.618, 2.168, 20.749], [-0.855, 2.907, 20.749], [-2.521, 1.452, 22.082], [-3.781, -2.184, 22.008], [-1.264, 5.085, 22.069], [-0.435, 0.71, 23.369], [-2.922, 3.63, 23.37], [-4.209, 0.015, 23.363]]}, "structure_relaxed_in_r2scan": {"lattice_angstrom": [[-1.259, 6.541, 0.0], [-5.035, -4.361, 0.0], [2.19, 1.112, 37.221]], "species": ["Ni", "Ni", "Ni", "Sb", "Sb", "Sb", "Ni", "Ni", "C", "C", "C", "C", "C", "C", "C", "C", "C", "C", "C", "C", "C", "C", "C", "C", "C", "C", "C", "C", "C", "C", "C", "C", "C", "C", "C", "C", "C", "C", "C", "C", "C", "C", "C", "C", "C", "C", "C", "C", "C", "C", "C", "C", "C", "C", "C", "C", "C", "C", "C", "C", "C", "C", "C", "C", "C", "C", "C", "C", "C", "C", "C", "C", "C", "C", "C", "C", "C", "C", "C", "C", "C", "C", "C", "C", "C", "C", "C", "C", "C", "C", "C", "C", "C", "C", "C", "C", "C", "C", "C", "C", "C", "C", "C", "C", "C", "C", "C", "C", "C", "C", "C", "C", "C", "C", "C", "C", "C", "C", "C", "C", "C", "C", "C", "C", "C", "C", "C", "C", "C", "C", "C", "C", "C", "C", "C", "C", "C", "C", "C", "C", "C", "C", "C", "C", "C", "C", "C", "C", "Ni", "Sb", "Sb", "Sb", "Ni", "Ni", "Ni", "Sb", "Sb", "Sb", "Ni", "Ni", "Ni", "Sb", "Sb", "Sb", "Ni", "Ni", "Ni", "Sb", "Sb", "Sb", "Ni", "Ni", "Ni", "Sb", "Sb", "Sb"], "cartesian_positions_angstrom": [[-0.936, 1.198, -12.653], [-3.385, 4.103, -12.595], [-4.838, 0.35, -12.434], [-4.296, -1.796, -11.256], [-1.767, 5.205, -10.755], [-3.327, 1.349, -10.696], [-0.903, 1.065, -10.259], [-3.687, 3.678, -10.007], [-5.076, -1.472, -8.472], [-3.776, 0.729, -8.508], [-1.272, 5.092, -8.485], [-1.283, 0.708, -8.444], [-5.012, 2.922, -8.429], [-2.524, -1.508, -8.447], [-2.57, 2.928, -8.423], [-1.284, 3.635, -8.053], [-3.793, -0.747, -8.085], [-5.036, 1.455, -8.047], [-5.044, -2.915, -8.009], [-2.535, 1.453, -7.984], [-1.28, -0.745, -7.996], [-3.792, 3.629, -7.865], [-1.267, 3.635, -6.429], [-3.787, -0.732, -6.44], [-5.033, -2.906, -6.413], [-5.044, 1.454, -6.436], [-1.271, -0.732, -6.426], [-2.529, 1.454, -6.423], [-3.786, 3.628, -6.361], [-5.042, -0.001, -5.934], [-2.529, -0.001, -5.925], [-0.008, -0.003, -5.925], [-1.263, 2.182, -5.924], [-3.786, 2.173, -5.901], [-3.782, -2.18, -5.901], [-2.525, 4.359, -5.904], [-5.043, -0.006, -4.371], [-2.527, -0.006, -4.372], [-1.264, 2.182, -4.371], [-5.043, -4.367, -4.372], [-3.79, 2.168, -4.364], [-3.786, -2.18, -4.36], [-2.518, 4.357, -4.364], [-5.04, -1.456, -3.852], [-1.263, 5.085, -3.855], [-3.782, 0.719, -3.854], [-5.046, 2.901, -3.853], [-1.266, 0.725, -3.864], [-2.525, 2.9, -3.855], [-2.522, -1.454, -3.853], [-5.036, -1.454, -2.313], [-1.259, 5.088, -2.313], [-3.777, 0.727, -2.313], [-5.036, 2.907, -2.313], [-1.259, 0.727, -2.313], [-2.518, 2.907, -2.313], [-2.518, -1.454, -2.313], [-3.777, -0.727, -1.799], [-5.036, 1.454, -1.799], [-2.518, 1.454, -1.799], [-3.777, 3.634, -1.799], [-5.036, -2.907, -1.799], [-1.259, 3.634, -1.799], [-1.259, -0.727, -1.799], [-3.777, -0.727, -0.257], [-5.036, 1.454, -0.257], [-2.518, 1.454, -0.257], [-3.777, 3.634, -0.257], [-5.036, -2.907, -0.257], [-1.259, 3.634, -0.257], [-1.259, -0.727, -0.257], [-2.518, 0.0, 0.257], [-3.777, 2.18, 0.257], [-1.259, 2.18, 0.257], [-2.518, 4.361, 0.257], [-3.777, -2.18, 0.257], [-5.036, 0.0, 0.257], [-1.259, 6.541, 0.257], [-2.518, 0.0, 1.799], [-3.777, 2.18, 1.799], [-1.259, 2.18, 1.799], [-2.518, 4.361, 1.799], [-3.777, -2.18, 1.799], [-5.036, 0.0, 1.799], [-1.259, 6.541, 1.799], [-1.259, 0.727, 2.313], [-2.518, 2.907, 2.313], [-5.036, -1.454, 2.313], [-1.259, 5.088, 2.313], [-2.518, -1.454, 2.313], [-3.777, 0.727, 2.313], [-5.036, 2.907, 2.313], [-1.252, 0.724, 3.856], [-2.518, 2.907, 3.857], [-5.033, -1.456, 3.853], [-1.254, 5.085, 3.858], [-2.518, -1.457, 3.852], [-3.776, 0.72, 3.857], [-5.031, 2.907, 3.852], [-5.03, 1.455, 4.371], [-3.774, -0.735, 4.368], [-3.777, 3.632, 4.369], [-5.028, -2.907, 4.368], [-1.255, 3.629, 4.369], [-1.258, -0.731, 4.366], [-2.515, 1.449, 4.368], [-5.036, 1.45, 5.914], [-5.034, -2.914, 5.909], [-3.776, -0.734, 5.909], [-1.258, 3.627, 5.912], [-3.782, 3.629, 5.911], [-1.261, -0.727, 5.908], [-2.515, 1.454, 5.919], [-2.526, 4.355, 6.412], [-5.035, -4.359, 6.423], [-3.78, -2.186, 6.431], [-2.52, -0.005, 6.426], [-1.25, 2.175, 6.429], [-5.028, -0.009, 6.416], [-3.779, 2.178, 6.425], [-2.524, 4.355, 7.953], [-5.036, -4.361, 7.964], [-5.036, -0.013, 7.957], [-2.526, -0.004, 7.981], [-1.26, 2.178, 7.984], [-3.783, 2.185, 7.981], [-3.771, -2.179, 7.991], [-1.261, 5.081, 8.412], [-3.784, 0.729, 8.464], [-2.517, 2.906, 8.476], [-1.265, 0.72, 8.472], [-5.041, 2.912, 8.505], [-2.514, -1.456, 8.504], [-5.032, -1.463, 8.5], [-1.256, 5.086, 9.905], [-3.784, 0.732, 10.074], [-2.512, 2.906, 10.087], [-1.26, 0.714, 10.08], [-5.048, 2.901, 10.117], [-2.507, -1.46, 10.118], [-5.035, -1.44, 10.113], [-2.521, 1.447, 10.392], [-1.216, -0.757, 10.494], [-5.077, 1.43, 10.493], [-1.258, 3.681, 10.492], [-5.056, -2.903, 10.572], [-3.771, 3.616, 10.576], [-3.766, -0.709, 10.569], [-1.267, 5.094, 12.017], [-0.33, 0.894, 12.817], [-4.115, -0.132, 12.804], [-3.12, 3.658, 12.817], [-2.518, 1.465, 14.01], [-3.767, -2.136, 14.267], [-1.226, 5.18, 14.444], [-2.085, -0.646, 15.57], [-4.561, 2.227, 15.551], [-0.87, 2.946, 15.5], [-2.471, 1.523, 16.852], [-3.762, -2.135, 16.842], [-1.251, 5.119, 16.91], [-0.395, 0.776, 18.18], [-2.905, 3.677, 18.213], [-4.159, 0.045, 18.138], [-2.524, 1.487, 19.489], [-3.77, -2.124, 19.466], [-1.221, 5.159, 19.49], [-2.106, -0.66, 20.768], [-4.62, 2.241, 20.808], [-0.848, 2.962, 20.757], [-2.494, 1.534, 22.119], [-3.743, -2.12, 22.055], [-1.313, 5.139, 22.078], [-0.415, 0.826, 23.447], [-2.919, 3.683, 23.518], [-4.228, 0.063, 23.329]]}}, {"contact_face": "(0001)", "contact_strains_percent": [-3.9, -3.9], "area_angstrom2": 49.4, "formula": "C162Ni26Sb24", "electron_barrier_eV": 4.17, "hole_barrier_eV": 1.12, "interface_energy_J_per_m2": 3.8, "k_mesh": [4, 4, 1], "largest_force_eV_per_angstrom": 0.308, "relaxation_settled": true, "thickest_mixed_layer_angstrom": 0.0, "contact_atoms": 50, "contact_atoms_over_3.6_angstrom_from_the_semiconductors": 36, "structure_from_the_learned_potential": {"lattice_angstrom": [[7.553, 0.0, 0.0], [-3.777, 6.541, 0.0], [-2.526, 1.436, 35.707]], "species": ["Ni", "Ni", "Ni", "Ni", "Sb", "Sb", "Sb", "Sb", "Ni", "Ni", "Ni", "C", "C", "C", "C", "C", "C", "C", "C", "C", "C", "C", "C", "C", "C", "C", "C", "C", "C", "C", "C", "C", "C", "C", "C", "C", "C", "C", "C", "C", "C", "C", "C", "C", "C", "C", "C", "C", "C", "C", "C", "C", "C", "C", "C", "C", "C", "C", "C", "C", "C", "C", "C", "C", "C", "C", "C", "C", "C", "C", "C", "C", "C", "C", "C", "C", "C", "C", "C", "C", "C", "C", "C", "C", "C", "C", "C", "C", "C", "C", "C", "C", "C", "C", "C", "C", "C", "C", "C", "C", "C", "C", "C", "C", "C", "C", "C", "C", "C", "C", "C", "C", "C", "C", "C", "C", "C", "C", "C", "C", "C", "C", "C", "C", "C", "C", "C", "C", "C", "C", "C", "C", "C", "C", "C", "C", "C", "C", "C", "C", "C", "C", "C", "C", "C", "C", "C", "C", "C", "C", "C", "C", "C", "C", "C", "C", "C", "C", "C", "C", "C", "C", "C", "C", "C", "C", "C", "C", "C", "C", "C", "C", "C", "Ni", "Ni", "Ni", "Sb", "Sb", "Sb", "Sb", "Ni", "Ni", "Ni", "Ni", "Sb", "Sb", "Sb", "Sb", "Ni", "Ni", "Ni", "Ni", "Sb", "Sb", "Sb", "Sb", "Ni", "Ni", "Ni", "Ni", "Sb", "Sb", "Sb", "Sb", "Ni", "Ni", "Ni", "Ni", "Sb", "Sb", "Sb", "Sb"], "cartesian_positions_angstrom": [[3.013, 3.203, -12.524], [1.262, 0.164, -12.523], [-0.491, 3.202, -12.52], [5.036, 0.008, -12.259], [5.036, 4.37, -11.706], [1.262, 4.489, -10.791], [3.257, 1.036, -10.786], [6.819, 1.037, -10.79], [3.478, 3.465, -10.052], [-2.515, 6.172, -10.059], [-0.959, 3.472, -10.052], [1.264, 5.08, -8.498], [3.774, 0.732, -8.495], [6.31, 0.735, -8.497], [5.043, 2.914, -8.464], [3.785, 5.086, -8.47], [-1.255, 5.086, -8.469], [1.264, 0.714, -8.414], [2.534, 2.917, -8.41], [-0.004, 2.918, -8.415], [0.009, 5.814, -8.055], [2.522, 5.816, -8.061], [5.041, 1.452, -8.054], [2.526, 1.45, -7.987], [0.004, 1.454, -7.987], [1.264, 3.644, -7.982], [-2.512, 5.804, -7.965], [3.793, 3.641, -7.957], [-1.26, 3.642, -7.957], [0.003, 5.815, -6.436], [2.516, 5.814, -6.441], [5.045, 1.454, -6.431], [2.529, 1.447, -6.413], [1.264, 3.64, -6.408], [0.007, 1.452, -6.41], [-2.514, 5.805, -6.397], [3.783, 3.634, -6.389], [-1.261, 3.64, -6.39], [1.261, 6.539, -5.937], [3.789, 2.175, -5.907], [6.3, 2.181, -5.906], [0.004, 4.367, -5.908], [1.272, 2.181, -5.906], [2.524, -0.005, -5.91], [3.777, 6.535, -5.916], [2.522, 4.367, -5.91], [-2.516, 4.359, -5.884], [1.259, 6.538, -4.38], [3.782, 2.18, -4.362], [6.296, 2.179, -4.359], [1.267, 2.18, -4.362], [0.001, 4.361, -4.362], [-1.254, 6.538, -4.366], [7.557, -0.005, -4.367], [2.525, 4.365, -4.365], [-2.512, 4.354, -4.348], [5.039, 2.902, -3.846], [3.784, 5.086, -3.848], [6.297, 0.722, -3.856], [0.008, 2.904, -3.854], [-1.255, 5.088, -3.848], [1.263, 0.727, -3.854], [2.523, 2.911, -3.853], [1.263, 5.084, -3.854], [3.779, 0.726, -3.852], [5.036, 2.907, -2.313], [3.777, 5.088, -2.313], [6.294, 0.727, -2.313], [0.0, 2.907, -2.313], [-1.259, 5.088, -2.313], [1.259, 0.727, -2.313], [2.518, 2.907, -2.313], [1.259, 5.088, -2.313], [3.777, 0.727, -2.313], [-1.259, 3.634, -1.799], [-2.518, 5.814, -1.799], [0.0, 1.454, -1.799], [1.259, 3.634, -1.799], [0.0, 5.814, -1.799], [2.518, 1.454, -1.799], [3.777, 3.634, -1.799], [2.518, 5.814, -1.799], [5.036, 1.454, -1.799], [-1.259, 3.634, -0.257], [-2.518, 5.814, -0.257], [0.0, 1.454, -0.257], [1.259, 3.634, -0.257], [0.0, 5.814, -0.257], [2.518, 1.454, -0.257], [3.777, 3.634, -0.257], [2.518, 5.814, -0.257], [5.036, 1.454, -0.257], [0.0, 4.361, 0.257], [-1.259, 6.541, 0.257], [1.259, 2.18, 0.257], [2.518, 4.361, 0.257], [1.259, 6.541, 0.257], [3.777, 2.18, 0.257], [5.036, 4.361, 0.257], [0.0, 0.0, 0.257], [-1.259, 2.18, 0.257], [0.0, 4.361, 1.799], [-1.259, 6.541, 1.799], [1.259, 2.18, 1.799], [2.518, 4.361, 1.799], [1.259, 6.541, 1.799], [3.777, 2.18, 1.799], [5.036, 4.361, 1.799], [0.0, 0.0, 1.799], [-1.259, 2.18, 1.799], [1.259, 5.088, 2.313], [3.777, 0.727, 2.313], [2.518, 2.907, 2.313], [3.777, 5.088, 2.313], [6.294, 0.727, 2.313], [5.036, 2.907, 2.313], [-1.259, 5.088, 2.313], [1.259, 0.727, 2.313], [0.0, 2.907, 2.313], [1.258, 5.088, 3.855], [3.778, 0.731, 3.853], [2.52, 2.905, 3.852], [3.777, 5.09, 3.854], [6.296, 0.727, 3.853], [5.034, 2.91, 3.845], [-1.26, 5.095, 3.849], [1.258, 0.729, 3.852], [0.001, 2.909, 3.849], [-1.261, 3.638, 4.347], [0.002, 1.457, 4.367], [-2.517, 5.82, 4.365], [5.037, 1.46, 4.36], [1.262, 3.63, 4.362], [2.516, 1.453, 4.372], [3.778, 3.632, 4.359], [2.518, 5.817, 4.365], [-0.002, 5.822, 4.369], [-1.259, 3.624, 5.884], [0.006, 1.448, 5.912], [5.029, 1.45, 5.906], [-2.518, 5.814, 5.91], [1.257, 3.625, 5.91], [2.516, 5.81, 5.909], [3.779, 3.624, 5.907], [-0.004, 5.811, 5.917], [2.515, 1.442, 5.927], [-0.009, 4.35, 6.39], [-2.509, 4.355, 6.386], [-1.258, 2.177, 6.384], [0.001, -0.005, 6.411], [2.519, 4.351, 6.409], [5.032, -0.0, 6.411], [2.516, -0.008, 6.432], [1.26, 2.174, 6.431], [3.77, 2.17, 6.427], [-0.006, 4.35, 7.956], [5.045, 4.348, 7.957], [6.294, 2.178, 7.956], [-3.77, 6.544, 7.984], [2.522, 4.349, 7.982], [1.253, 6.534, 7.983], [1.264, 2.171, 8.052], [-1.263, 6.536, 8.053], [3.779, 2.174, 8.049], [1.25, 5.071, 8.414], [6.293, 0.73, 8.417], [3.792, 5.079, 8.409], [5.044, 2.902, 8.465], [-0.002, 2.901, 8.455], [-1.255, 5.075, 8.46], [2.522, 2.91, 8.496], [1.25, 0.717, 8.504], [3.784, 0.713, 8.491], [0.296, 4.532, 10.056], [6.287, 1.818, 10.061], [4.712, 4.538, 10.064], [0.73, 0.421, 10.786], [2.508, 3.501, 10.787], [4.291, 0.418, 10.785], [-1.268, 3.627, 11.701], [2.511, 1.445, 12.259], [6.284, 1.294, 12.529], [0.75, 4.794, 12.53], [4.265, 4.786, 12.535], [2.508, 5.807, 13.948], [4.332, 2.497, 13.837], [-1.269, 5.882, 13.834], [0.686, 2.498, 13.833], [6.287, 1.47, 15.164], [4.418, 4.703, 15.163], [2.509, 1.445, 15.224], [0.599, 4.704, 15.163], [0.618, 0.354, 16.523], [-1.266, 3.626, 16.506], [4.402, 0.354, 16.522], [2.509, 3.63, 16.522], [6.286, 1.446, 17.854], [4.398, 4.716, 17.853], [2.509, 1.446, 17.854], [0.621, 4.716, 17.854], [2.509, 5.806, 19.203], [4.401, 2.538, 19.187], [-1.267, 5.802, 19.187], [0.618, 2.538, 19.188], [6.287, 1.419, 20.547], [4.377, 4.728, 20.546], [2.51, 1.444, 20.486], [0.644, 4.728, 20.547], [0.687, 0.392, 21.873], [-1.266, 3.626, 21.76], [4.334, 0.393, 21.873], [2.511, 3.552, 21.873]]}, "structure_relaxed_in_r2scan": {"lattice_angstrom": [[7.553, 0.0, 0.0], [-3.777, 6.541, 0.0], [-2.528, 1.455, 35.862]], "species": ["Ni", "Ni", "Ni", "Ni", "Sb", "Sb", "Sb", "Sb", "Ni", "Ni", "Ni", "C", "C", "C", "C", "C", "C", "C", "C", "C", "C", "C", "C", "C", "C", "C", "C", "C", "C", "C", "C", "C", "C", "C", "C", "C", "C", "C", "C", "C", "C", "C", "C", "C", "C", "C", "C", "C", "C", "C", "C", "C", "C", "C", "C", "C", "C", "C", "C", "C", "C", "C", "C", "C", "C", "C", "C", "C", "C", "C", "C", "C", "C", "C", "C", "C", "C", "C", "C", "C", "C", "C", "C", "C", "C", "C", "C", "C", "C", "C", "C", "C", "C", "C", "C", "C", "C", "C", "C", "C", "C", "C", "C", "C", "C", "C", "C", "C", "C", "C", "C", "C", "C", "C", "C", "C", "C", "C", "C", "C", "C", "C", "C", "C", "C", "C", "C", "C", "C", "C", "C", "C", "C", "C", "C", "C", "C", "C", "C", "C", "C", "C", "C", "C", "C", "C", "C", "C", "C", "C", "C", "C", "C", "C", "C", "C", "C", "C", "C", "C", "C", "C", "C", "C", "C", "C", "C", "C", "C", "C", "C", "C", "C", "Ni", "Ni", "Ni", "Sb", "Sb", "Sb", "Sb", "Ni", "Ni", "Ni", "Ni", "Sb", "Sb", "Sb", "Sb", "Ni", "Ni", "Ni", "Ni", "Sb", "Sb", "Sb", "Sb", "Ni", "Ni", "Ni", "Ni", "Sb", "Sb", "Sb", "Sb", "Ni", "Ni", "Ni", "Ni", "Sb", "Sb", "Sb", "Sb"], "cartesian_positions_angstrom": [[3.047, 3.207, -12.649], [1.266, 0.12, -12.649], [-0.506, 3.2, -12.666], [5.048, -0.007, -12.34], [5.055, 4.35, -11.691], [1.282, 4.492, -10.786], [3.274, 1.018, -10.784], [6.822, 1.004, -10.786], [3.456, 3.432, -10.092], [-2.502, 6.192, -10.092], [-0.887, 3.418, -10.119], [1.257, 5.079, -8.494], [3.77, 0.732, -8.499], [6.298, 0.73, -8.499], [5.026, 2.913, -8.466], [3.782, 5.085, -8.46], [-1.266, 5.087, -8.462], [1.256, 0.712, -8.434], [2.53, 2.914, -8.435], [-0.014, 2.914, -8.441], [-0.003, 5.816, -8.058], [2.517, 5.814, -8.059], [5.034, 1.456, -8.06], [2.517, 1.452, -8.004], [-0.005, 1.452, -8.003], [1.257, 3.633, -8.003], [-2.518, 5.807, -7.949], [3.78, 3.64, -7.947], [-1.272, 3.637, -7.962], [-0.004, 5.814, -6.44], [2.519, 5.808, -6.44], [5.032, 1.457, -6.442], [2.522, 1.452, -6.429], [1.256, 3.633, -6.428], [0.003, 1.455, -6.428], [-2.519, 5.805, -6.395], [3.787, 3.642, -6.392], [-1.266, 3.638, -6.399], [1.259, 6.542, -5.943], [3.777, 2.183, -5.914], [6.292, 2.178, -5.921], [-0.001, 4.364, -5.916], [1.264, 2.18, -5.916], [2.517, -0.0, -5.916], [3.773, 6.541, -5.92], [2.515, 4.358, -5.916], [-2.514, 4.362, -5.883], [1.257, 6.543, -4.382], [3.778, 2.177, -4.366], [6.29, 2.176, -4.37], [1.255, 2.18, -4.366], [0.0, 4.365, -4.367], [-1.258, 6.539, -4.368], [7.547, -0.0, -4.372], [2.513, 4.365, -4.367], [-2.521, 4.362, -4.355], [5.035, 2.909, -3.851], [3.772, 5.09, -3.851], [6.291, 0.724, -3.858], [-0.006, 2.909, -3.858], [-1.261, 5.087, -3.851], [1.255, 0.724, -3.858], [2.516, 2.908, -3.858], [1.256, 5.093, -3.857], [3.775, 0.724, -3.857], [5.036, 2.907, -2.313], [3.777, 5.088, -2.313], [6.294, 0.727, -2.313], [0.0, 2.907, -2.313], [-1.259, 5.088, -2.313], [1.259, 0.727, -2.313], [2.518, 2.907, -2.313], [1.259, 5.088, -2.313], [3.777, 0.727, -2.313], [-1.259, 3.634, -1.799], [-2.518, 5.814, -1.799], [0.0, 1.454, -1.799], [1.259, 3.634, -1.799], [0.0, 5.814, -1.799], [2.518, 1.454, -1.799], [3.777, 3.634, -1.799], [2.518, 5.814, -1.799], [5.036, 1.454, -1.799], [-1.259, 3.634, -0.257], [-2.518, 5.814, -0.257], [0.0, 1.454, -0.257], [1.259, 3.634, -0.257], [0.0, 5.814, -0.257], [2.518, 1.454, -0.257], [3.777, 3.634, -0.257], [2.518, 5.814, -0.257], [5.036, 1.454, -0.257], [0.0, 4.361, 0.257], [-1.259, 6.541, 0.257], [1.259, 2.18, 0.257], [2.518, 4.361, 0.257], [1.259, 6.541, 0.257], [3.777, 2.18, 0.257], [5.036, 4.361, 0.257], [0.0, 0.0, 0.257], [-1.259, 2.18, 0.257], [0.0, 4.361, 1.799], [-1.259, 6.541, 1.799], [1.259, 2.18, 1.799], [2.518, 4.361, 1.799], [1.259, 6.541, 1.799], [3.777, 2.18, 1.799], [5.036, 4.361, 1.799], [0.0, 0.0, 1.799], [-1.259, 2.18, 1.799], [1.259, 5.088, 2.313], [3.777, 0.727, 2.313], [2.518, 2.907, 2.313], [3.777, 5.088, 2.313], [6.294, 0.727, 2.313], [5.036, 2.907, 2.313], [-1.259, 5.088, 2.313], [1.259, 0.727, 2.313], [0.0, 2.907, 2.313], [1.258, 5.086, 3.858], [3.773, 0.727, 3.856], [2.518, 2.904, 3.857], [3.779, 5.084, 3.858], [6.292, 0.73, 3.859], [5.035, 2.907, 3.85], [-1.261, 5.089, 3.851], [1.263, 0.728, 3.857], [-0.002, 2.904, 3.851], [-1.259, 3.635, 4.353], [0.004, 1.452, 4.368], [-2.517, 5.818, 4.37], [5.028, 1.455, 4.369], [1.258, 3.628, 4.367], [2.518, 1.454, 4.381], [3.775, 3.629, 4.371], [2.519, 5.815, 4.367], [-0.003, 5.816, 4.366], [-1.257, 3.636, 5.882], [-0.004, 1.453, 5.917], [5.034, 1.448, 5.918], [-2.516, 5.809, 5.92], [1.26, 3.626, 5.917], [2.52, 5.814, 5.918], [3.772, 3.635, 5.92], [-0.004, 5.816, 5.915], [2.519, 1.455, 5.942], [-0.006, 4.356, 6.392], [-2.509, 4.351, 6.402], [-1.263, 2.192, 6.394], [0.003, -0.001, 6.425], [2.513, 4.361, 6.43], [5.034, -0.005, 6.428], [2.515, -0.003, 6.441], [1.253, 2.176, 6.442], [3.782, 2.183, 6.441], [-0.005, 4.355, 7.947], [5.046, 4.356, 7.963], [6.297, 2.19, 7.949], [-3.773, 6.538, 8.0], [2.514, 4.357, 8.005], [1.262, 6.545, 8.003], [1.258, 2.183, 8.062], [-1.257, 6.539, 8.059], [3.78, 2.179, 8.06], [1.243, 5.083, 8.434], [6.299, 0.744, 8.433], [3.786, 5.077, 8.441], [5.043, 2.906, 8.462], [-0.006, 2.911, 8.461], [-1.252, 5.082, 8.462], [2.52, 2.912, 8.498], [1.252, 0.724, 8.493], [3.784, 0.722, 8.499], [0.322, 4.564, 10.093], [6.279, 1.798, 10.094], [4.664, 4.575, 10.117], [0.732, 0.448, 10.784], [2.495, 3.504, 10.788], [4.28, 0.436, 10.784], [-1.278, 3.644, 11.687], [2.504, 1.46, 12.34], [6.287, 1.332, 12.645], [0.729, 4.787, 12.646], [4.281, 4.791, 12.66], [2.503, 5.821, 14.001], [4.345, 2.519, 13.875], [-1.271, 5.875, 13.874], [0.671, 2.517, 13.878], [6.286, 1.481, 15.264], [4.412, 4.718, 15.276], [2.515, 1.452, 15.267], [0.598, 4.714, 15.264], [0.631, 0.373, 16.592], [-1.266, 3.635, 16.592], [4.397, 0.365, 16.584], [2.507, 3.623, 16.592], [6.289, 1.454, 17.929], [4.4, 4.724, 17.929], [2.512, 1.454, 17.929], [0.624, 4.724, 17.929], [2.514, 5.813, 19.265], [4.393, 2.534, 19.266], [-1.26, 5.825, 19.266], [0.627, 2.542, 19.273], [6.292, 1.426, 20.594], [4.388, 4.731, 20.582], [2.51, 1.455, 20.589], [0.65, 4.735, 20.593], [0.68, 0.388, 21.984], [-1.254, 3.628, 21.856], [4.353, 0.391, 21.98], [2.518, 3.572, 21.984]]}}], "notes_on_the_results": {"notes": ["the search could add or remove atoms at the chemical potentials given, as if from a reservoir, and the interface energy includes what that gained; had the two crystals been their only source, with pure elements left over, the same cells would give 3.90 J/m², or less if those elements reacted in turn"]}, "run_times": ["structure search with the learned potential PET-MAD, 2 runs (176 to 212 atoms): 1,106 to 1,700 s each on 16 vCPUs (AMD EPYC).", "r²SCAN relaxation in our DFT code, 2 runs (176 to 212 atoms): 299 to 326 s each on 16 vCPUs (AMD EPYC).", "r²SCAN single point in our DFT code (176 atoms): 1,314 s on 16 vCPUs (AMD EPYC).", "r²SCAN single point in our DFT code (212 atoms): 156 s on 16 vCPUs (AMD EPYC)."]}